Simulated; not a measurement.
{"formula": "Pd4AlSn", "space_group": "Pnma", "property": "plasma frequency and Fermi velocity", "method": {"name": "r²SCAN", "program": "The DFT code and BoltzTraP2 26.3.1", "known_error": "In our tests on 28 metals, its plasma frequencies missed the measured ones by 13% in the median and were mostly too high, most of all in the magnets Fe and FeSn, at 1.7 and 2.6 times the measured."}, "notes": ["BoltzTraP2 interpolated the bands from 1720 irreducible k-points. The sums over the Fermi surface are at 300 K, without spin–orbit coupling. The plasma frequency is Drude's, unscreened. All electrons are taken to have one mean free path λ, which isn't calculated. Correlations that make electrons heavier are left out."], "structure": {"cell": {"a": 7.043, "b": 3.313, "c": 16.301}, "sites": [["Pd", "4c", 0.0151, 0.25, 0.0669], ["Pd", "4c", 0.0517, 0.25, 0.7947], ["Pd", "4c", 0.1222, 0.25, 0.5528], ["Pd", "4c", 0.1313, 0.25, 0.3429], ["Al", "4c", 0.2516, 0.25, 0.9453], ["Sn", "4c", 0.2631, 0.25, 0.1868]], "relaxed_in": "r²SCAN", "starting_structure": "a calculated one from the Alexandria database"}, "values": {"plasma_frequency_eV": 4.91, "rms_fermi_velocity_1e5_m_per_s": 6.76, "resistivity_times_mean_free_path_1e-16_ohm_m2": 14.5, "lowest_plasma_frequency_eV": 4.5, "highest_plasma_frequency_eV": 5.43, "resistivity_times_mean_free_path_along_best_axis_1e-16_ohm_m2": 11.2, "resistivity_times_mean_free_path_along_worst_axis_1e-16_ohm_m2": 18.3}, "ground_state": {"method": "r²SCAN", "program": "dft", "energy_above_hull_meV_per_atom": 29, "magnetic_order": "none"}, "notes_on_the_results": {"notes": ["The plasma frequency is 5.43 eV along b, 4.76 along a and 4.50 along c, with a root mean square of 4.91. On their own k-mesh, these sums have 0.32 states per eV and atom at the Fermi level.", "The resistivity times λ is 11.2 × 10⁻¹⁶ Ω m² along b, 15.9 along a and 18.3 along c, with a harmonic mean of 14.5."]}, "run_times": {"this_property": ["r²SCAN single point with band energies, 13 runs (24 atoms, 120 k-points): from 11 s (bands at 51 k-points) to 3.1 min (bands at 320 k-points) on 16 vCPUs, summing to 22 min.", "BoltzTraP2, band interpolation and Boltzmann transport, 5 runs (24 atoms, 9 bands): from 3 s (51 irreducible k-points) to 19 s (1,720 irreducible k-points) on 4 vCPUs (AMD EPYC), summing to 42 s.", "Together these used 5.9 vCPU-hours."]}}